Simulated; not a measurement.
{"formula": "BaGd2S4", "space_group": "Pnma", "property": "Bader charges", "method": {"name": "r²SCAN+rVV10, with Bader's analysis of the density", "program": "our DFT code", "known_error": "In our tests on over 100 crystals, our DFT code's and VASP's mean charges of an element differed by 0.01 e in the median, and by about 0.3 e at most, in perchlorates, where our DFT code's match a calculation with all the electrons."}, "notes": ["A Bader charge is not an oxidation state: in a salt it's usually smaller, and in an alloy it also counts how the atoms share the space.", "Our own script averages the atoms' charges, and gives any maximum of the density on a bond between two like atoms of a non-metal or metalloid to those atoms.", "The remaining notes are on the crystal's structure and ground state.", "The gap in r²SCAN+rVV10 is typically 20 to 30% too narrow, by our tests.", "r²SCAN+rVV10 can choose the wrong magnetic order, or give one to a crystal that really has none."], "caution": "The crystal's structure or ground state is in some doubt; see the notes after the results.", "values": {"mean_charges_e": {"Ba": 1.48, "Gd": 1.94, "S": -1.34}, "mean_basin_volumes_Å3": {"Ba": 25.8, "Gd": 16.8, "S": 30.6}}, "structure": {"cell": {"a": 12.236, "b": 4.077, "c": 14.593}, "sites": [["Ba", "4c", 0.2442, 0.25, 0.1605], ["Gd", "4c", 0.0717, 0.25, 0.3919], ["Gd", "4c", 0.0777, 0.25, 0.8972], ["S", "4c", 0.0798, 0.25, 0.5786], ["S", "4c", 0.2908, 0.25, 0.8318], ["S", "4c", 0.3725, 0.25, 0.5224], ["S", "4c", 0.4804, 0.25, 0.2827]], "relaxed_in": "r²SCAN+rVV10", "starting_structure": "a calculated one from the Materials Project"}, "ground_state": {"method": "r²SCAN+rVV10", "program": "our DFT code", "energy_above_hull_meV_per_atom": 0, "magnetic_order": "antiferromagnetic", "kind_of_order_is_decided_in_this_method": false}, "notes_on_the_results": {"notes": ["The remaining notes are on the crystal's structure and ground state.", "The magnetic order is undecided, since the lowest states are too close to rank with confidence.", "The gap depends on the order: in r²SCAN+rVV10 and on the same k-points, another state, with a net moment of 3.5 μB per formula unit, has a gap that is 0.06 eV narrower."]}, "run_times": {"this_property": ["Our DFT code, r²SCAN+rVV10 single point with Bader charges (28 atoms, 72 k-points, spin-polarised): 2.8 min on 16 vCPUs (AMD EPYC)."]}}